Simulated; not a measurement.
{"formula": "Rb3Y2PuO6", "space_group": "C2/m", "property": "relaxed structure and formation energy", "method": {"name": "r²SCAN+U (U = 1 eV on Pu)", "program": "dft", "known_error": "On 18 oxides and halides of Np and Pu in our tests, each left out of the fit of its elements' energies, it missed measured formation enthalpies by 0.04 eV per atom on average, but, partly against estimated enthalpies, it put some halides 0.05 to 0.27 too low."}, "notes": ["A learned potential took the relaxation's first steps, and DFT finished it. No distortion of lower symmetry was looked for, except any that an order of spins or orbitals brings, so the crystal may be unstable against one.", "The values with spin–orbit coupling rest on a further run, with no atom moved and the spins started along c. All the others leave it out.", "The hull is built from a list of measured and predicted phases of these elements, in the same method. Most of those were relaxed by a learned potential and then loosely by DFT, which in a few left the potential's cell as it was.", "The energies of the metals with a U, and of O₂, F₂ and Cl₂, each have a shift that is fitted to measured formation enthalpies.", "The density takes Pu's mass number as 244.", "A label such as Rb1 counts that element's sites, in the structure's order.", "The formation energy is relative to bcc Rb, hcp Y (ferromagnetic in r²SCAN, unlike the real metal; the moments lower that metal by about 40 meV per Y atom), Pu's fitted energy and O₂'s fitted energy.", "Our list of phases has no other structure of this formula, so none was compared.", "The moments on plutonium are the spins alone, without the orbital moment, which opposes the spin and is usually as large or larger. The real moments on plutonium, and their order, may be quite different, or they may vanish. With five 5f electrons plutonium's real moment is about 1 μB at most, and with six it is zero, so a larger spin here doesn't mean a larger real moment.", "Plutonium has no stable isotope, so this crystal is radioactive.", "Its gap is called direct or indirect in the zone of the magnetic cell, which is twice as large as the crystal's primitive cell and folds its bands.", "The formation energy isn't corrected for spin–orbit coupling.", "In our tests on NpO₂ and PuO₂, the gap in r²SCAN+U was 0.9 to 1.4 eV too narrow (against the measured gaps in McCleskey et al., J. Appl. Phys. 113, 013515, 2013).", "With spin–orbit coupling a gap in r²SCAN+U is usually too narrow, so it needn't be nearer the real one than the gap without.", "r²SCAN+U can choose the wrong magnetic order, or give one to a crystal that really has none."], "caution": "Some of these results are doubtful; see the notes after them.", "structure": {"cell": {"a": 6.132, "b": 10.576, "c": 6.827, "beta": 107.54}, "sites": [["Rb", "2a", 0, 0, 0], ["Rb", "4g", 0, 0.3326, 0], ["Y", "4h", 0, 0.1663, 0.5], ["Pu", "2d", 0, 0.5, 0.5], ["O", "4i", 0.2157, 0, 0.6779], ["O", "8j", 0.2304, 0.3291, 0.6768]], "relaxed_in": "r²SCAN+U (U = 1 eV on Pu)", "before_relaxation": {"source": "a calculated one from the Alexandria database", "space_group": "C2/m", "cell": {"a": 6.156, "b": 10.662, "c": 6.878, "beta": 107.36}, "sites": [["Rb", "2a", 0, 0, 0], ["Rb", "4g", 0, 0.3325, 0], ["Y", "4h", 0, 0.1666, 0.5], ["Pu", "2d", 0, 0.5, 0.5], ["O", "4i", 0.2207, 0, 0.6765], ["O", "8j", 0.2279, 0.331, 0.6765]]}}, "values": {"formation_energy_eV_per_atom": -2.932, "energy_above_hull_meV_per_atom": 0, "band_gap_eV": 1.46, "gap_is_direct": true, "least_direct_gap_eV": 1.46, "density_g_per_cm3": 6.09, "volume_Å3_per_atom": 17.59, "magnetic_order": "antiferromagnetic", "kind_of_order_is_decided_in_this_method": true, "net_moment_μB_per_formula_unit": 0.0, "band_gap_with_spin_orbit_eV": 1.22, "dimensions_of_bonding": 3, "is_polar": false, "nearest_neighbours_Å": {"Y–O": 2.31, "Pu–O": 2.39, "Rb–O": 2.89}, "neighbours": {"Rb1": "6 O (2 at 2.89 and 4 at 2.94 Å)", "Rb2": "6 O (2 at 2.89, 2 at 2.95 and 2 at 2.96 Å)", "Y": "6 O (2 at 2.31 and 4 at 2.32 Å) [YO₆ octahedron, angles 81 to 98°]", "Pu": "6 O (4 at 2.39 and 2 at 2.41 Å) [PuO₆ octahedron, angles 81 to 99°]", "O1": "2 Y at 2.31 Å, 1 Pu at 2.41 Å and 3 Rb (1 at 2.89 and 2 at 2.95 Å)", "O2": "2 Y at 2.32 Å, 1 Pu at 2.39 Å and 3 Rb (1 at 2.89, 1 at 2.94 and 1 at 2.96 Å)"}, "shortest_distances_of_other_pairs_Å": {"Y–Y": 3.52, "Rb–Rb": 3.52, "Y–Pu": 3.53, "Rb–Y": 3.84, "Rb–Pu": 3.84}, "lowest_mixture_of_other_formulas": [{"formula": "RbYO2", "space_group": "P6_3/mmc", "share_of_atoms": 0.667, "formation_energy_eV_per_atom": -3.031, "structure_is_by_analogy": true}, {"formula": "RbPu2O4", "space_group": "Pnma", "share_of_atoms": 0.292, "formation_energy_eV_per_atom": -3.103, "structure_is_by_analogy": true}, {"formula": "Rb", "share_of_atoms": 0.042}], "energy_above_that_mixture_meV_per_atom": -6}, "notes_on_the_results": {"notes": ["The lowest orders that were compared lie within 1 meV per magnetic atom of each other, so in this method the crystal would order only below about 10 K, if at all, unless other pairs of spins couple more strongly.", "Through its 6 O, Y shares edges with 3 Y and 3 Pu. Through its 6 O, Pu shares edges with 6 Y. That count leaves out Rb.", "Occupations of the f shells' natural orbitals, out of 1 for each spin, with U = 1 eV on Pu: Pu, majority 0.99 × 4, 0.98, 0.10, 0.06 and minority 0.06, 0.04 × 2, 0.02 × 3, 0.00. These 5f orbitals are found without spin–orbit coupling, which would mix them, so the real states are combinations of them.", "The electrons with a U may settle in several states, and this is the lowest that a search found in this cell."]}, "run_times": {"relaxation_and_ground_state": ["The learned potential PET-OMat, first guess at the structure, which DFT may not use (12 atoms): 7 s on 4 vCPUs (AMD EPYC).", "r²SCAN+U single point, 10 runs (spin-polarised): from 24 s (12 atoms, 30 k-points, light settings) to 57 s (12 atoms, 48 k-points) on 4 vCPUs (Intel Xeon), summing to 6.2 min.", "r²SCAN+U single point, 6 runs (spin-polarised): from 12 s (24 atoms, 18 k-points, light settings) to 2.2 min (24 atoms, 90 k-points) on 16 vCPUs (Intel Xeon), summing to 3.9 min.", "r²SCAN+U search for the lowest filling of the orbitals, 2 runs (spin-polarised, light settings): 52 s (24 atoms, 8 k-points) and 69 s (12 atoms, 18 k-points) on 4 vCPUs (Intel Xeon).", "r²SCAN+U relaxation (12 atoms, 48 k-points, spin-polarised, 7 steps): 1.7 min on 16 vCPUs (Intel Xeon).", "r²SCAN+U single point with band energies, 3 runs (24 atoms, spin-polarised): from 31 s (18 k-points, bands at 13 k-points) to 2.5 min (90 k-points, bands at 116 k-points) on 16 vCPUs, summing to 4.5 min.", "r²SCAN+U+SOC single point with band energies, 2 runs (24 atoms, 18 k-points): 6.4 min (bands at 13 k-points) and 47 min (with a search for the band edges over many further k-points) on 16 vCPUs (Intel Xeon).", "Together these used 17 vCPU-hours."]}}